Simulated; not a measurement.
{"formula": "Ba2Pd4SnAs3", "space_group": "P-4m2", "property": "optical response and colour of a metal", "method": {"name": "r²SCAN", "program": "dft", "known_error": "In our tests on 21 metals, its reflectance near 633 nm missed the measured one by 4 percentage points in the median, but by 19 to 28 in copper, TiN and AuAl₂, and in an earlier test by 38 in VN."}, "notes": ["The spectrum is that of independent particles, without local fields or spin–orbit coupling. The free electrons' damping isn't calculated, but taken as 0.1 eV. The transitions between bands are smeared by 0.1 eV, and their lifetimes, which would smooth peaks and dips, are left out.", "A reflectance is a flat surface's at normal incidence, and the colour is that of its mirror reflection in daylight. They and ε are means over polarisations. The film is free-standing and has that mean ε, and the sunlight is AM1.5G. The sphere is far smaller than the wavelength, and a value for a range is a mean over photon energy. The dip is the lowest clear local minimum from 390 to 750 nm, and its place is only rough.", "The lowest plasmon is taken as the first energy at which ε₁ rises through zero with an ε₂ under 2, or under 5 if that zero is sharp. The strongest peak of energy loss can lie far higher. Over 8 eV ε₁ often grazes zero, so the plasmon can be many eV wide, and another zero could have counted. Its energy hasn't been tested against measurement."], "values": {"unscreened_plasma_energy_of_free_electrons_eV": 3.95, "least_unscreened_plasma_energy_over_polarisations_eV": 2.43, "polarisation_of_plasmon_and_onset": "across c", "lowest_plasmon_eV": 12.4, "interband_onset_eV": null, "reflectance_percent": {"450 nm": 23, "550 nm": 51, "633 nm": 59, "650 nm": 59}, "permittivity_at_633_nm": {"ε1": -6.0, "ε2": 8.9}, "dip_in_reflectance": {"wavelength_nm": 470, "reflectance_percent": 22}, "interband_ε2": {"0.5 eV": 79, "0.75 eV": 36, "1 eV": 22, "1.25 eV": 20, "1.5 eV": 14, "2 eV": 8.1, "3 eV": 6.3, "5 eV": 7.2}, "plasmonic_quality_−ε1/ε2_at_633_nm": 0.68, "colour_CIELAB": {"L*": 75, "a*": 4, "b*": 32, "C*": 32}, "sunlight_absorbed_by_an_opaque_piece_percent": 43, "daylight_through_a_10_nm_film_percent": 55, "width_of_hyperbolic_range_eV": 0.0, "absorption_of_a_small_sphere_in_water_um2_per_um3": {"400 to 700 nm": 28, "700 to 1350 nm": 7.4}, "mean_interband_ε2_from_800_to_2500_nm": 30}, "structure": {"cell": {"a": 4.55, "c": 10.559}, "sites": [["Ba", "2g", 0, 0.5, 0.2404], ["Pd", "1a", 0, 0, 0], ["Pd", "1b", 0.5, 0.5, 0], ["Pd", "2g", 0, 0.5, 0.6331], ["Sn", "1c", 0.5, 0.5, 0.5], ["As", "1d", 0, 0, 0.5], ["As", "2g", 0, 0.5, 0.8791]], "relaxed_in": "r²SCAN", "starting_structure": "a calculated one from the Alexandria database"}, "ground_state": {"method": "r²SCAN", "program": "dft", "energy_above_hull_meV_per_atom": 56, "magnetic_order": "none"}, "notes_on_the_results": {"notes": ["The free electrons' plasma energy is 3.95 eV (4.5 across c and 2.4 along c). The plasmon is given for light polarised across c, where the crystal conducts best. That polarisation's ε₁ first rises through zero at 2.53 eV, but with an ε₂ of 4.7 that is too damped to count as a plasmon. With such a loss a zero counts only if its width is under a fifth of its energy, and this one's width is 0.86 eV. The lowest zero that is sharp, or has little loss, is the plasmon at 12.40 eV. By axis, the lowest plasmons are: none under 8 eV (a zero at 2.53 eV is too damped) across c and 2.44 eV (a zero at 0.35 eV is too damped) along c.", "Up to 8 eV, the mean ε₂ of the transitions between bands has local peaks of 8.3 at 3.3 eV and 6.5 at 7.4 eV. For light polarised across c, the ε₂ of the transitions between bands is already over 1 at 0.3 eV, the lowest energy that is looked at, so no onset is given. A clear window, in which it stays under 1 just above the plasmon, is looked for only where the plasmon lies under 5 eV.", "At 633 nm, depending on the polarisation, it reflects 58% across c and 61% along c, a contrast of 4 points by the unrounded values.", "Between 0.5 and 5 eV, a small sphere of it in water absorbs with its most prominent peak at 2.32 eV, where its cross-section for each volume is 50 μm² per μm³ and ε is −1.6 + 3.4i for the polarisation that absorbs most. The sphere's plasmon needs ε₁ near −3.5 and a small ε₂.", "From 5.72 eV to 6.45 eV, ε₁ is negative for one polarisation and positive for another, and that is the widest of several such stretches. But to count as hyperbolic it has to be larger in size than ε₂ in both, and no such range is 0.05 eV wide. Within that stretch it comes nearest at 6.13 eV, where ε is 0.93 + 5.8i across c and −0.94 + 5.8i along c."]}, "run_times": {"this_property": ["r²SCAN single point with independent-particle optics (10 atoms, 256 k-points, 128-point k-mesh for the optics, 170 bands, k·p interpolation between the k-points): 1.9 min on 4 vCPUs (AMD EPYC)."]}}